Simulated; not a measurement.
{"formula": "KTmS2", "space_group": "R-3m", "property": "dielectric response", "method": {"name": "r²SCAN perturbation theory, at 0 K", "program": "our DFT code", "known_error": "In our tests against measurements, in r²SCAN, electronic permittivities of main-group and closed-shell compounds were typically 4% too high (65 crystals), and static ones under 20 were 4% off (85, mostly measured at room temperature), but no tested crystal had 4f in the core without being an oxide."}, "notes": ["The indices and the reflectance, at normal incidence, hold well below the gap and above the vibrations, and the polarisability is by Clausius and Mossotti's relation. A single permittivity is a mean over directions, and the single index and the reflectance follow from the mean electronic permittivity. The principal indices are listed lowest first, and the birefringence is their spread.", "Tensors have x along a and y in the plane of a and b, and a Born tensor is that of the atom at its site's listed position, with a row for each direction of the field.", "The listed frequencies are harmonic, at Γ and transverse, with each degenerate set given once. Stability away from Γ wasn't calculated.", "The remaining notes are on the crystal's structure and ground state.", "Tm is calculated as trivalent, with its 4f electrons held in the core, so their moment and levels are left out. Its PAW file is pslibrary's, regenerated with an added f projector that was set by agreement with VASP.", "Tm's empty 4f level may really lie below the conduction band, and narrow the gap.", "The gap in r²SCAN is usually too narrow, unless a real 4f level lies inside it."], "caution": "Some of these results are doubtful; see the notes after them.", "structure": {"cell": {"a": 3.977, "c": 21.913}, "sites": [["K", "3a", 0, 0, 0], ["Tm", "3b", 0, 0, 0.5], ["S", "6c", 0, 0, 0.2333]], "relaxed_in": "r²SCAN", "starting_structure": "a measured one from the Crystallography Open Database"}, "values": {"static_permittivity": 10.9, "electronic_permittivity": 4.44, "ionic_permittivity": 6.49, "refractive_index": 2.11, "principal_refractive_indices": [1.943, 2.185, 2.185], "birefringence": 0.241, "reflectance_below_the_gap": 0.127, "electronic_polarisability_Å3_per_formula_unit": 12.8, "static_permittivity_tensor": [[12.9, 0, 0], [0, 12.9, 0], [0, 0, 7.05]], "electronic_permittivity_tensor": [[4.77, 0, 0], [0, 4.77, 0], [0, 0, 3.78]], "born_charges_e": [{"site": "K", "mean": 1.23, "tensor": [[1.0, 0, 0], [0, 1.0, 0], [0, 0, 1.69]]}, {"site": "Tm", "mean": 3.4, "tensor": [[4.17, 0, 0], [0, 4.17, 0], [0, 0, 1.86]]}, {"site": "S", "mean": -2.31, "tensor": [[-2.58, 0, 0], [0, -2.58, 0], [0, 0, -1.78]]}], "infrared_active_frequencies_cm-1": [100, 166, 183, 245], "permittivity_that_each_adds": [0.1, 0.55, 5.29, 0.54], "other_optical_frequencies_cm-1": [219, 284], "highest_polar_longitudinal_frequency_cm-1": 303}, "ground_state": {"method": "r²SCAN", "program": "our DFT code", "energy_above_hull_meV_per_atom": 0, "magnetic_order_without_4f_moments": "none"}, "notes_on_the_results": {"notes": ["The k-mesh may be coarse for the vibrations. It wasn't refined further, since a small error in their forces would change the static permittivity by under 4%.", "Of the 6.49 that the ions add to the mean permittivity, 5.29 comes from the vibration at 183 cm⁻¹ (kinetic energy 76% S and 16% Tm), 0.55 from that at 166 cm⁻¹ (86% K) and 0.54 from that at 245 cm⁻¹ (72% S and 28% Tm). The lowest vibration that adds 0.1 or more is at 100 cm⁻¹ (78% K and 22% Tm), and adds 0.10. The polar vibrations' mean frequency, weighted by what each adds and taken over inverse squares, is 181 cm⁻¹.", "The lowest optical vibration's kinetic energy is 78% K and 22% Tm, and the highest one's 100% S.", "The structure's symmetry forbids piezoelectricity."]}, "run_times": {"this_property": ["Our DFT code, r²SCAN DFPT Γ-point phonons, permittivity and Born charges with their ground state (4 atoms, 108 k-points, 256-point k-mesh for the field's response in a reduced basis, 400-point k-mesh for the sum of the electric susceptibility): 2.2 min on 4 vCPUs (AMD EPYC)."]}}